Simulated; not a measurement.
{"title": "Electromigration barriers: the Si adatom on NiSi(010)", "crystal": {"formula": "NiSi", "structure": "MnP type", "space group": "Pnma (62)", "r²SCAN conventional cell's edges in Å, and its angles": [5.111, 3.344, 5.57, 90.0, 90.0, 90.0]}, "face": "An ideal cut, bare and relaxed, with no search for a reconstruction or segregation. It has Ni and Si outermost.", "method": "Plane-wave PAW DFT, in a periodic slab of 96 atoms, 8.3 Å thick, with its lowest layers held, about 15 Å of vacuum and a dipole correction, at the perfect crystal's lattice at 0 K, with no spin–orbit coupling or zero-point energy. The learned potential PET-MAD proposed the starting structures, and gives none of the values. Structures and vibrations are r²SCAN's, without spin, with 0.25 eV of Gaussian smearing and k-points about 0.19 Å⁻¹ apart. Energies are single points on an interpolated mesh that is twice as fine, extrapolated from 0.15 eV of smearing to none, each with a search for lower electronic and magnetic states at 0.28 Å⁻¹. PBEsol and RPBE take those structures, scaled to their own volumes of the crystal. The smooth cutoff's middle is 480 eV in r²SCAN and 360 eV in the others. The vibrations of the saddle of hop 4 were run separately, in 12 minutes on an H100, and aren't among its listed runs.", "lab_check": "This method missed its lab check. The main method differed from 11 measured barriers of a metal's own adatom, on faces of Al, Cu, Ir, Rh and W, by 22% on average (9 too high), and gave no value for 1 more. Our limit for passing is 20%. Vacancies, formation energies and compounds' faces are unchecked.", "our_tests": "In r²SCAN, on pure metals, larger slabs moved 47 defects' easiest barriers on average by 5% of their mean size (0.29 eV at most, and 8 by over 10%), their formation energies by 10% (0.22 eV, and 22), and 39 activation energies by 4% (0.28 eV, and 7). Denser k-points moved barriers and activation energies by under 1% on average, and δD's prefactor by up to twofold. Compounds' faces weren't tested so. A search can miss a lower form or route. ", "about": "As this defect travels it carries 1 Si atom with it. A migration barrier is the highest saddle of the lowest route found on which the defect advances without end, over the lowest form that has the same atoms, which needn't lie on that route. How much it carries depends on its number too, so the activation energy adds its formation energy, with atoms taken from or given to the bulk. That is an effective energy at 300 °C, with the chemical potentials that the bulk's single defects set at the exact composition. δD is its number per area in equilibrium, with its vibrations' entropy, times its diffusion coefficient and an atom's volume, on a terrace with no steps or thermal expansion. Neither δD nor the activation energy is given where it forms for under 0.15 eV in this slab, since a face with so cheap a defect wouldn't stay as it was cut. Rates are from classical harmonic transition-state theory, with the forms in equilibrium with each other, and are poor for barriers under about 0.15 eV. All methods use r²SCAN's vibrations of all the free atoms, in which any mode under 1.0 THz counts as that, but for a saddle's unstable one. Diffusion is that of a walk on the listed hops. A hop with no prefactor of its own takes that of r²SCAN's limiting one, and a form with no vibrations of its own takes the entropy of r²SCAN's lowest. The walk's count of parallel paths can be threefold off. The temperatures stand for a working chip, an accelerated test and the hottest step in making its wiring, at zero pressure. The current's force isn't calculated here. Lengths are in Å, volumes in Å³, charges in e and moments in μB. Bader charges are rough, and are left out where the program found their basins unstable. In r²SCAN the Si adatom on (010) rests at 0 K as Si on Ni's site and Ni adatom, which is 0.21 eV lower, and its barrier counts from there.", "search": {"about": "The potential tried the extra atom's hops, alone and in exchange with a neighbour. The defect could have at most two further misplaced atoms or empty sites, within about 5 Å, and no deeper than 1.6 Å. It sought no saddle over 7 eV. r²SCAN screened the likely hops by single points, and refined the lowest routes by climbing-image elastic bands.", "on the potential": {"forms": 16, "elastic bands": 472}, "in r²SCAN": {"single points": 54, "relaxations": 5, "elastic bands": 8}}, "supercell": [[10.2218, 5.5701, 0.0], [0.0, 11.1402, 0.0], [0.0, 0.0, 23.0]], "top layers of the clean face, in r²SCAN": {"Si": {"mean Bader charge": 0.37}, "Ni": {"mean Bader charge": -0.46}}, "forms, with energies over each method's lowest": [{"form": 1, "energy, eV": {"r²SCAN": 0.0, "PBEsol": 0.0, "RPBE": 0.0}, "in r²SCAN": {"parts": [{"part": "Si on Ni's site", "site's depth under the top": 0.1, "neighbours": {"Ni": "1 at 2.32, 1 at 2.34, 1 at 2.39", "Si": "2 at 2.51, 1 at 2.60"}, "Bader charge": 0.17}, {"part": "Ni adatom", "height over the top": 0.37, "straight beneath": "no atom", "neighbours": {"Si": "1 at 2.25, 1 at 2.28, 1 at 2.32, 1 at 2.35, 1 at 2.37", "Ni": "2 at 2.53, 1 at 2.77"}, "Bader charge": -0.41}], "the parts' distances from each other, from an antisite's lattice site": [1.72], "other atoms far off any site, with that distance": [["Si", 0.99], ["Si", 0.99]], "structure": {"elements, in order": "Si24Ni24Si25Ni24", "positions": [[0.9138, 5.1061, 6.5], [3.4692, 3.2491, 6.5], [1.6417, 2.321, 8.172], [4.1971, 11.6043, 8.172], [0.9138, 5.1061, 9.8441], [3.4692, 3.2491, 9.8441], [0.9138, 10.6762, 6.5], [3.4692, 8.8192, 6.5], [1.6417, 7.8911, 8.172], [4.1971, 6.0341, 8.172], [0.9138, 10.6762, 9.8441], [3.4692, 8.8192, 9.8441], [6.0247, 10.6762, 6.5], [8.5801, 8.8192, 6.5], [6.7526, 7.8911, 8.172], [9.308, 6.0341, 8.172], [6.0247, 10.6762, 9.8441], [8.5801, 8.8192, 9.8441], [6.0247, 5.1061, 6.5], [8.5801, 14.3893, 6.5], [6.7526, 13.4613, 8.172], [9.308, 11.6043, 8.172], [6.0247, 5.1061, 9.8441], [8.5801, 14.3893, 9.8441], [0.0392, 1.7328, 6.5], [2.5947, 12.1925, 6.5], [2.5162, 4.5178, 8.172], [10.1826, 9.4074, 8.172], [0.0392, 1.7328, 9.8441], [2.5947, 12.1925, 9.8441], [0.0392, 7.3029, 6.5], [2.5947, 6.6224, 6.5], [2.5162, 10.0879, 8.172], [10.1826, 14.9776, 8.172], [0.0392, 7.3029, 9.8441], [2.5947, 6.6224, 9.8441], [5.1501, 7.3029, 6.5], [7.7056, 6.6224, 6.5], [7.6271, 10.0879, 8.172], [5.0717, 9.4074, 8.172], [5.1501, 7.3029, 9.8441], [7.7056, 6.6224, 9.8441], [5.1501, 12.873, 6.5], [7.7056, 12.1925, 6.5], [7.6271, 4.5178, 8.172], [5.0717, 3.8373, 8.172], [5.1501, 12.873, 9.8441], [7.7056, 12.1925, 9.8441], [1.6425, 2.346, 11.4777], [4.2174, 11.5858, 11.4974], [1.0352, 5.0683, 13.0795], [3.4152, 3.2002, 13.0844], [1.3842, 1.4897, 15.0559], [4.2415, 11.5557, 14.777], [1.6196, 7.9424, 11.4674], [4.2343, 6.057, 11.5405], [0.8905, 10.7137, 13.1099], [3.444, 8.8758, 13.215], [1.6837, 8.0888, 14.8468], [3.8583, 5.8573, 14.8139], [6.7253, 7.8676, 11.5637], [9.2533, 6.0396, 11.5152], [6.054, 10.6861, 13.1936], [8.6143, 8.8275, 13.2321], [6.7457, 8.0378, 14.8125], [9.3784, 6.0289, 14.8673], [6.7689, 13.4424, 11.5416], [9.3071, 11.6049, 11.5452], [5.9461, 5.0905, 13.2977], [8.6296, 14.3397, 13.2077], [6.7121, 13.6668, 14.7471], [9.4076, 11.4022, 14.8643], [2.4446, 3.7429, 15.3305], [2.5363, 4.5394, 11.4536], [10.1611, 9.3966, 11.4948], [0.0449, 1.7462, 13.0875], [2.6079, 12.1882, 13.0724], [10.4248, 9.3267, 14.671], [2.509, 10.1, 11.4801], [10.15, 14.978, 11.4861], [0.0759, 7.2429, 13.2335], [2.6013, 6.7171, 13.0459], [2.4117, 10.279, 14.7486], [10.1542, 15.0382, 14.6756], [7.6247, 10.0797, 11.5218], [5.0703, 9.4077, 11.5165], [5.0892, 7.2551, 13.3273], [7.6608, 6.6596, 13.2575], [7.6179, 10.103, 14.7367], [5.0133, 9.449, 14.7144], [7.6066, 4.4995, 11.5613], [5.0846, 3.8465, 11.5263], [5.1491, 12.8636, 13.1643], [7.732, 12.2084, 13.268], [7.6528, 4.5552, 14.6585], [4.7713, 3.758, 14.7764], [1.517, 5.8662, 15.156]]}}}, {"form": 2, "energy, eV": {"r²SCAN": 0.21, "PBEsol": 0.26, "RPBE": 0.16}, "in r²SCAN": {"parts": [{"part": "Si adatom", "height over the top": 0.77, "straight beneath": "no atom", "neighbours": {"Ni": "1 at 2.25, 1 at 2.51, 1 at 2.74, 1 at 2.84", "Si": "1 at 2.31, 1 at 2.38, 1 at 2.62"}}]}}, {"form": 3, "energy, eV": {"r²SCAN": 0.33, "PBEsol": 0.43, "RPBE": 0.25}, "in r²SCAN": {"parts": [{"part": "Si adatom", "height over the top": 1.26, "straight beneath": "Ni, 6.2 down", "neighbours": {"Ni": "1 at 2.24, 1 at 2.80", "Si": "1 at 2.30, 1 at 2.31"}}]}}, {"form": 4, "energy, eV": {"r²SCAN": 1.03, "PBEsol": 1.13, "RPBE": 0.9}, "in r²SCAN": {"parts": [{"part": "Si adatom", "height over the top": 1.77, "straight beneath": "no atom", "neighbours": {"Ni": "1 at 2.26, 1 at 2.40", "Si": "1 at 2.28"}}]}}], "hops, with energies likewise": [{"hop": 1, "from form": 2, "to form": 3, "moves": ["Si goes 1.4 Å"], "saddle, eV": {"r²SCAN": 0.44, "PBEsol": 0.43, "RPBE": 0.31}}, {"hop": 2, "from form": 3, "to form": 2, "moves": ["Si goes 1.93 Å, from Si's site to off the sites", "Si goes 1.84 Å, from off the sites to Si's site"], "saddle, eV": {"r²SCAN": 0.63, "PBEsol": 0.77, "RPBE": 0.54}, "r²SCAN Vineyard prefactor from form 1, THz": 1.3}, {"hop": 3, "from form": 1, "to form": 2, "moves": ["Ni goes 1.66 Å, from off the sites to Ni's site", "Si goes 1.46 Å, from off the sites to Si's site", "Si goes 1.17 Å"], "saddle, eV": {"r²SCAN": 0.61, "PBEsol": 0.61, "RPBE": 0.46}}, {"hop": 4, "from form": 2, "to form": 2, "moves": ["Si goes 2.11 Å, from Si's site to off the sites", "Si goes 1.83 Å, from off the sites to Si's site"], "saddle, eV": {"r²SCAN": 0.71, "PBEsol": 0.73, "RPBE": 0.59}, "r²SCAN Vineyard prefactor from form 1, THz": 29.0}, {"hop": 5, "from form": 1, "to form": 2, "moves": ["Si goes 2.7 Å, from off the sites to Si's site", "Si goes 2.16 Å, from Si's site to off the sites", "Ni goes 1.79 Å, from off the sites to Ni's site", "Si goes 0.88 Å, from off the sites to Si's site"], "saddle, eV": {"r²SCAN": 1.03, "PBEsol": 0.99, "RPBE": 0.86}, "r²SCAN Vineyard prefactor from form 1, THz": 25.0}, {"hop": 6, "from form": 4, "to form": 2, "moves": ["Si goes 2.01 Å, from off the sites to Si's site", "Si goes 1.95 Å, from Si's site to off the sites"], "saddle, eV": {"r²SCAN": 1.08, "PBEsol": 1.16, "RPBE": 0.94}}], "directions": {"along [100]": {"the hops in one period of r²SCAN's route, each in some orientation and sense": [2, 1], "limiting hop": {"r²SCAN": 2, "PBEsol": 4, "RPBE": 2}, "migration barrier, eV": {"r²SCAN": 0.63, "PBEsol": 0.73, "RPBE": 0.54, "spread": "0.19 eV, or 30% of their mean size"}, "form 1 isn't on this route, whose barrier from its own lowest form is, in eV": {"r²SCAN": 0.42, "PBEsol": 0.51, "RPBE": 0.37}, "each method's limiting saddle over the plain Si adatom on (010), eV": {"r²SCAN": 0.42, "PBEsol": 0.46, "RPBE": 0.37}, "rates": {"r²SCAN unstable mode, i THz": 2.0, "r²SCAN Vineyard prefactor from form 1, in the fixed cell, THz": 1.3, "prefactor in a method with another limiting hop or lowest form, from r²SCAN's vibrations of those, as used, THz": {"PBEsol": 29.0}, "log10 of the passages over one such saddle each way, per second, over the number of defects in the lowest form": {"100 °C": {"r²SCAN": 3.5, "PBEsol": 3.7, "RPBE": 4.9, "spread": 1.4}, "300 °C": {"r²SCAN": 6.5, "PBEsol": 7.1, "RPBE": 7.4, "spread": 0.9}, "400 °C": {"r²SCAN": 7.4, "PBEsol": 8.0, "RPBE": 8.1, "spread": 0.7}}}, "log10 of the defect's own diffusion coefficient at 300 °C, in cm²/s": {"r²SCAN": -7.7, "PBEsol": -8.1, "RPBE": -6.7}, "limiting saddle, in r²SCAN": {"moving atoms": [{"element": "Si", "off the straight line": 0.17, "neighbours": {"Ni": "1 at 2.32, 1 at 2.46, 1 at 2.77", "Si": "1 at 2.35, 1 at 2.36, 1 at 2.57"}, "Bader charge": 0.11}, {"element": "Si", "off the straight line": 0.07, "neighbours": {"Ni": "1 at 2.18, 1 at 2.52", "Si": "2 at 2.34"}, "Bader charge": 0.2}], "structure": {"elements, in order": "Si24Ni24Si25Ni24", "positions": [[0.9138, 5.1061, 6.5], [3.4692, 3.2491, 6.5], [1.6417, 2.321, 8.172], [4.1971, 11.6043, 8.172], [0.9138, 5.1061, 9.8441], [3.4692, 3.2491, 9.8441], [0.9138, 10.6762, 6.5], [3.4692, 8.8192, 6.5], [1.6417, 7.8911, 8.172], [4.1971, 6.0341, 8.172], [0.9138, 10.6762, 9.8441], [3.4692, 8.8192, 9.8441], [6.0247, 10.6762, 6.5], [8.5801, 8.8192, 6.5], [6.7526, 7.8911, 8.172], [9.308, 6.0341, 8.172], [6.0247, 10.6762, 9.8441], [8.5801, 8.8192, 9.8441], [6.0247, 5.1061, 6.5], [8.5801, 14.3893, 6.5], [6.7526, 13.4613, 8.172], [9.308, 11.6043, 8.172], [6.0247, 5.1061, 9.8441], [8.5801, 14.3893, 9.8441], [0.0392, 1.7328, 6.5], [2.5947, 12.1925, 6.5], [2.5162, 4.5178, 8.172], [10.1826, 9.4074, 8.172], [0.0392, 1.7328, 9.8441], [2.5947, 12.1925, 9.8441], [0.0392, 7.3029, 6.5], [2.5947, 6.6224, 6.5], [2.5162, 10.0879, 8.172], [10.1826, 14.9776, 8.172], [0.0392, 7.3029, 9.8441], [2.5947, 6.6224, 9.8441], [5.1501, 7.3029, 6.5], [7.7056, 6.6224, 6.5], [7.6271, 10.0879, 8.172], [5.0717, 9.4074, 8.172], [5.1501, 7.3029, 9.8441], [7.7056, 6.6224, 9.8441], [5.1501, 12.873, 6.5], [7.7056, 12.1925, 6.5], [7.6271, 4.5178, 8.172], [5.0717, 3.8373, 8.172], [5.1501, 12.873, 9.8441], [7.7056, 12.1925, 9.8441], [1.6235, 2.2925, 11.5426], [4.1895, 11.6165, 11.5395], [0.8895, 5.1493, 13.131], [3.4571, 3.1818, 13.1891], [1.6808, 2.4776, 14.8921], [5.319, 11.7253, 15.3581], [1.6532, 7.936, 11.4757], [4.205, 6.025, 11.5132], [0.9505, 10.638, 13.2457], [3.454, 8.8128, 13.2049], [1.6106, 7.8168, 14.7565], [4.198, 5.9709, 14.7418], [6.7579, 7.8926, 11.5228], [9.3274, 6.0617, 11.5584], [6.0135, 10.7279, 13.0992], [8.5909, 8.843, 13.2314], [6.7549, 8.0517, 14.7855], [9.3182, 5.8597, 14.8007], [6.7399, 13.4835, 11.4971], [9.2956, 11.5747, 11.4722], [6.0455, 5.1449, 13.1694], [8.5708, 14.3699, 13.1387], [6.7858, 13.5063, 14.8589], [9.3724, 11.6176, 14.77], [2.9918, 0.6921, 15.6403], [2.5089, 4.4889, 11.5114], [10.1706, 9.387, 11.5076], [0.0378, 1.7076, 13.288], [2.5976, 12.1742, 13.174], [2.4714, 4.587, 14.6109], [10.161, 9.4928, 14.7107], [2.5076, 10.1006, 11.5039], [10.1745, 15.0014, 11.4886], [0.0309, 7.3087, 13.0557], [2.5939, 6.6265, 13.0709], [2.4278, 9.8983, 14.8062], [10.1047, 14.8696, 14.7097], [7.6186, 10.0774, 11.4979], [5.0553, 9.4042, 11.5019], [5.1541, 7.3284, 13.1845], [7.7098, 6.6571, 13.2193], [7.5464, 10.2068, 14.7294], [5.0684, 9.5113, 14.6964], [7.6276, 4.5403, 11.5007], [5.0641, 3.8458, 11.512], [5.1902, 12.8683, 13.1824], [7.7274, 12.2246, 13.11], [7.5783, 4.4665, 14.6902], [5.0376, 3.8629, 14.6415]]}}}, "across [100]": {"the hops in one period of r²SCAN's route, each in some orientation and sense": [5, 4, 3], "limiting hop": {"r²SCAN": 5, "PBEsol": 5, "RPBE": 5}, "migration barrier, eV": {"r²SCAN": 1.03, "PBEsol": 0.99, "RPBE": 0.86, "spread": "0.17 eV, or 18% of their mean size"}, "each method's limiting saddle over the plain Si adatom on (010), eV": {"r²SCAN": 0.82, "PBEsol": 0.73, "RPBE": 0.7}, "rates": {"r²SCAN unstable mode, i THz": 1.9, "r²SCAN Vineyard prefactor from form 1, in the fixed cell, THz": 25.0, "log10 of the passages over one such saddle each way, per second, over the number of defects in the lowest form": {"100 °C": {"r²SCAN": -0.5, "PBEsol": 0.0, "RPBE": 1.8, "spread": 2.3}, "300 °C": {"r²SCAN": 4.3, "PBEsol": 4.7, "RPBE": 5.8, "spread": 1.5}, "400 °C": {"r²SCAN": 5.7, "PBEsol": 6.0, "RPBE": 6.9, "spread": 1.2}}}, "log10 of the defect's own diffusion coefficient at 300 °C, in cm²/s": {"r²SCAN": -10.2, "PBEsol": -9.8, "RPBE": -8.7}, "limiting saddle, in r²SCAN": {"moving atoms": [{"element": "Si", "off the straight line": 0.05, "neighbours": {"Ni": "1 at 2.21, 1 at 2.29, 1 at 2.43, 1 at 2.56", "Si": "1 at 2.30, 1 at 2.64"}, "Bader charge": 0.36}, {"element": "Si", "off the straight line": 0.21, "neighbours": {"Ni": "1 at 2.20, 1 at 2.43, 1 at 2.65, 1 at 2.86", "Si": "1 at 2.30, 1 at 2.53, 1 at 2.64"}, "Bader charge": 0.21}, {"element": "Ni", "off the straight line": 0.18, "neighbours": {"Si": "1 at 2.21, 1 at 2.29, 1 at 2.38, 1 at 2.60, 1 at 2.64", "Ni": "1 at 2.44, 1 at 2.52"}, "Bader charge": -0.27}, {"element": "Si", "off the straight line": 0.08, "neighbours": {"Ni": "1 at 2.17, 1 at 2.34, 1 at 2.42, 1 at 2.64", "Si": "1 at 2.45"}, "Bader charge": 0.27}], "structure": {"elements, in order": "Si24Ni24Si25Ni24", "positions": [[0.9138, 5.1061, 6.5], [3.4692, 3.2491, 6.5], [1.6417, 2.321, 8.172], [4.1971, 11.6043, 8.172], [0.9138, 5.1061, 9.8441], [3.4692, 3.2491, 9.8441], [0.9138, 10.6762, 6.5], [3.4692, 8.8192, 6.5], [1.6417, 7.8911, 8.172], [4.1971, 6.0341, 8.172], [0.9138, 10.6762, 9.8441], [3.4692, 8.8192, 9.8441], [6.0247, 10.6762, 6.5], [8.5801, 8.8192, 6.5], [6.7526, 7.8911, 8.172], [9.308, 6.0341, 8.172], [6.0247, 10.6762, 9.8441], [8.5801, 8.8192, 9.8441], [6.0247, 5.1061, 6.5], [8.5801, 14.3893, 6.5], [6.7526, 13.4613, 8.172], [9.308, 11.6043, 8.172], [6.0247, 5.1061, 9.8441], [8.5801, 14.3893, 9.8441], [0.0392, 1.7328, 6.5], [2.5947, 12.1925, 6.5], [2.5162, 4.5178, 8.172], [10.1826, 9.4074, 8.172], [0.0392, 1.7328, 9.8441], [2.5947, 12.1925, 9.8441], [0.0392, 7.3029, 6.5], [2.5947, 6.6224, 6.5], [2.5162, 10.0879, 8.172], [10.1826, 14.9776, 8.172], [0.0392, 7.3029, 9.8441], [2.5947, 6.6224, 9.8441], [5.1501, 7.3029, 6.5], [7.7056, 6.6224, 6.5], [7.6271, 10.0879, 8.172], [5.0717, 9.4074, 8.172], [5.1501, 7.3029, 9.8441], [7.7056, 6.6224, 9.8441], [5.1501, 12.873, 6.5], [7.7056, 12.1925, 6.5], [7.6271, 4.5178, 8.172], [5.0717, 3.8373, 8.172], [5.1501, 12.873, 9.8441], [7.7056, 12.1925, 9.8441], [1.645, 2.2876, 11.5387], [4.1693, 11.6269, 11.5342], [0.9278, 5.107, 13.076], [3.4695, 3.3032, 13.2471], [1.6429, 2.6471, 14.7464], [4.2031, 11.5086, 14.7706], [1.6671, 7.9088, 11.5174], [4.1973, 6.0478, 11.5469], [1.0058, 10.6282, 13.2762], [3.5064, 8.8357, 13.1041], [1.362, 7.5913, 15.0166], [3.8327, 7.8251, 15.5186], [6.7173, 7.8595, 11.5453], [9.3025, 6.0398, 11.5436], [6.031, 10.7162, 13.1527], [8.5662, 8.8075, 13.1466], [6.8742, 8.1085, 14.8418], [9.3305, 5.8642, 14.7549], [6.7501, 13.4763, 11.5118], [9.2978, 11.5656, 11.4688], [6.0171, 5.121, 13.2412], [8.5924, 14.3735, 13.1415], [6.8512, 13.4341, 14.8097], [9.5134, 11.5761, 14.8767], [4.0226, 5.6207, 14.8896], [2.5292, 4.5052, 11.51], [10.1778, 9.3711, 11.476], [0.0347, 1.6968, 13.2123], [2.5789, 12.2254, 13.2751], [10.0565, 9.4131, 14.6575], [2.5039, 10.1099, 11.4919], [10.1907, 14.9968, 11.5163], [0.0379, 7.2827, 13.0541], [2.6107, 6.665, 13.2054], [2.5748, 9.7965, 14.8615], [10.1672, 14.881, 14.6981], [7.6084, 10.0743, 11.4945], [5.0688, 9.4089, 11.4845], [5.1376, 7.2699, 13.2756], [7.6733, 6.6476, 13.2578], [7.6464, 10.2105, 14.6788], [5.1013, 9.4565, 14.7763], [7.613, 4.5366, 11.5039], [5.0657, 3.855, 11.5214], [5.1419, 12.8699, 13.1559], [7.7411, 12.2108, 13.1282], [7.6173, 4.4428, 14.7124], [5.1263, 3.7195, 14.6798], [1.7739, 5.2532, 15.1161]]}}}}, "for reference, copper's adatom on (111), calculated alike": {"migration barrier, eV": {"r²SCAN": 0.05, "PBEsol": 0.05, "RPBE": 0.05}, "activation energy, with its formation, eV": {"r²SCAN": 0.94, "PBEsol": 0.99, "RPBE": 0.75}}, "doubts": ["Some of these results are doubtful; see the notes after them."], "notes_on_the_results": {"doubts": ["In r²SCAN the Ni adatom on (010) forms for under 0.15 eV, so in equilibrium this face wouldn't stay as it was cut.", "In r²SCAN the Si adatom on (010) forms for under 0.15 eV, so in equilibrium this face wouldn't stay as it was cut."]}, "run_times": ["r²SCAN relaxation of the crystal, and its stresses in each functional, in the DFT code (8 atoms): 118 s on 16 vCPUs (AMD EPYC).", "r²SCAN relaxation of the clean face in the DFT code (24 atoms): 18 s on 16 vCPUs (AMD EPYC).", "r²SCAN relaxation (96 atoms): 87 s on 16 vCPUs (Intel Xeon 6975P-C).", "r²SCAN single point, with a search for lower electronic states, in the DFT code, 5 runs (96 to 97 atoms): 24 to 28 s each on one H100.", "PBEsol single point, with a search for lower electronic states, in the DFT code, 10 runs (96 to 97 atoms): 169 to 578 s each on 16 vCPUs (AMD EPYC, AMD EPYC 9755, Intel Xeon, Intel Xeon 6975P-C).", "RPBE single point, with a search for lower electronic states, in the DFT code, 8 runs (96 to 97 atoms): 118 to 416 s each on 16 vCPUs (AMD EPYC, AMD EPYC 9755, AMD EPYC 9R45, Intel Xeon, Intel Xeon 6975P-C).", "r²SCAN vibrations in the DFT code (96 atoms): 2,272 s on 16 vCPUs (AMD EPYC).", "search for forms and paths on a learned potential (97 atoms): 1,834 s on 16 vCPUs (AMD EPYC).", "r²SCAN single points on proposed structures in the DFT code, 10 runs (97 atoms): 14 to 33 s each on one H100.", "r²SCAN relaxation, 5 runs (97 atoms): 12 to 23 s each on one H100.", "r²SCAN climbing-image elastic band in the DFT code, 7 runs (97 atoms): 34 to 77 s each on one H100.", "r²SCAN climbing-image elastic band in the DFT code (97 atoms): 753 s on 16 vCPUs (AMD EPYC).", "r²SCAN single point, with a search for lower electronic states, in the DFT code, 7 runs (97 atoms): 387 to 1,022 s each on 16 vCPUs (AMD EPYC, AMD EPYC 9755, Intel Xeon, Intel Xeon 6975P-C, Intel Xeon Platinum 8488C).", "RPBE single point, with a search for lower electronic states, in the DFT code, 4 runs (97 atoms): 15 to 22 s each on one H100.", "r²SCAN vibrations, for some of the atoms, in the DFT code, 16 runs (97 atoms): 156 to 201 s each on one H100.", "search for forms and paths on a learned potential (97 atoms): 3,008 s on 32 vCPUs (AMD EPYC).", "PBEsol single point, with a search for lower electronic states, in the DFT code, 2 runs (97 atoms): 15 s each on one H100."]}